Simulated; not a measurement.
{"formula": "VFeNiGa", "space_group": "I-4m2", "property": "magnetocrystalline anisotropy and orbital moments", "method": {"name": "r²SCAN with spin–orbit coupling, in the projected form, by second variation, summed by tetrahedra", "program": "dft", "known_error": "On 20 ferromagnetic metals in our tests, given their measured structures and orders, it had the measured easy direction for 16 and the anisotropy constant within a factor of two for 10, but another order can reverse its sign. r²SCAN has no unique form for spins that can tilt. On 60 random magnets with small cells, in the DFT code but with smearing, older PAW data and coarser k-meshes, the spin–orbit part in its multicollinear form, which we trust less, differed from the projected form's by a median of 21%, and had the other sign for 6. In the projected form, second variation came within 10% of self-consistent runs for 56 of the 58 of those that had both."}, "notes": ["The anisotropy is for 0 K, and includes the dipolar energy. We haven't tested the orbital moments against measurements.", "The remaining notes are on the crystal's structure and ground state.", "r²SCAN puts the magnetic metals Cr, Fe and Co too low in energy beside many of their compounds, so one that has been made can seem unstable, most of all where that element is among its competing phases.", "r²SCAN can give a metal moments that are too large, or that the real one lacks, and can choose the wrong order."], "caution": "The crystal's structure or ground state is in some doubt; see the notes after the results.", "structure": {"cell": {"a": 4.062, "c": 5.824}, "sites": [["V", "2a", 0, 0, 0], ["Fe", "2c", 0, 0.5, 0.25], ["Ni", "2d", 0, 0.5, 0.75], ["Ga", "2b", 0, 0, 0.5]], "relaxed_in": "r²SCAN", "starting_structure": "a calculated one from the Alexandria database"}, "values": {"anisotropy_constant_MJ_per_m3": -0.48, "anisotropy_energy_meV_per_magnetic_atom": -0.14, "easy_plane_at_right_angles_to": "c", "direction_is_clear_of_the_k_point_error": true, "orbital_moments_μB": {"spins along c": {"Fe": 0.027, "Ni": 0.012}, "spins along a": {"Fe": 0.029, "Ni": 0.005}}}, "ground_state": {"method": "r²SCAN", "program": "dft", "energy_above_hull_meV_per_atom": 38, "magnetic_order": "antiferromagnetic"}, "notes_on_the_results": {"notes": ["In the calculated order, spins are parallel out to 4.06 Å, and opposed in all of the Fe–Fe pairs at 4.09 Å and in none at 5.74 Å. The real crystal's pattern can be another.", "Spin–orbit coupling is added to the collinear state by second variation. In r²SCAN the spin moments within atomic spheres are Fe ±2.09, Ni ±0.08 μB.", "The spins lie in the plane at right angles to c. Along c they cost 0.145 meV per magnetic atom more, so K = −0.48 MJ/m³, to within about 0.01 from the k-points and how they are summed.", "In meV per magnetic atom, the energy along a less that along c is made of −0.127 from spin–orbit coupling in second variation with smearing, −0.001 from removing the smearing and −0.016 from the dipolar fields between the atoms (without a sample's shape). Half the change in each element's spin–orbit energy is V +0.007, Fe −0.104, Ni −0.035, Ga +0.006. That splits what two elements cause together equally between them, and would add up to the first part if second order were exact.", "Orbital moments are means over a site's atoms, projected on orthogonalised (Löwdin) atomic orbitals, in second variation, and positive where parallel to the atom's spin.", "The dipolar part is summed over the spin density of the run without spin–orbit coupling. It leaves out each atom's field on itself, taking an atom to be all the points that lie nearest to it.", "In its projected form, r²SCAN sees the spin density only along the direction that is being tested, so a tilt of the spins away from that direction has no exchange field.", "The finest k-mesh has 4,536 points. The directions' energies are summed on it by tetrahedra, which have no smearing but converge more slowly with the k-mesh. The density, the spin and orbital moments and the elements' shares have a Gaussian smearing of 0.1 eV. The PAW data and the cutoff, of 561 eV, are the defaults of the DFT code.", "The remaining notes are on the crystal's structure and ground state.", "The crystal's relaxation moved far from the starting structure.", "The crystal's structure is within 0.1 Å of space group F-43m."]}, "run_times": {"this_property": ["r²SCAN single point (8 atoms, 567 k-points, spin-polarised): 26 s on 4 vCPUs (Intel Xeon).", "NumPy and SciPy, dipolar sum over the spin density: 3 s on 4 vCPUs (Intel Xeon).", "r²SCAN single point with force-theorem magnetic anisotropy, continued from the converged state (8 atoms, 567 k-points, 4,536-point k-mesh for the non-self-consistent bands, spin-polarised): 3.8 min on 4 vCPUs (Intel Xeon).", "Together these used 17 vCPU-minutes."]}}